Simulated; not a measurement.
{"formula": "C9H15N5O3", "space_group": "P-1", "property": "spin–orbit splittings at the band edges", "method": {"name": "r²SCAN with spin–orbit coupling", "program": "dft", "known_error": "In our tests on 11 semiconductors with no atom heavier than tellurium, r²SCAN's split-off energies were typically 5% under the measured ones (in Carrier and Wei, arXiv:cond-mat/0403409), while its gaps are usually too narrow, and its spin splittings have had only one test against measurement (Sakano et al., arXiv:1205.3005)."}, "notes": ["The bands, and so the gap, were made self-consistent with spin–orbit coupling, with no atom moved.", "The crystal has an inversion, which with time reversal keeps every level twofold, so no band's spins are split.", "Coordinates of k are in the reciprocal axes of the conventional cell."], "caution": "The crystal's structure or ground state is in some doubt; see the notes after the results.", "structure": {"cell": {"a": 7.771, "b": 8.379, "c": 8.881, "alpha": 75.24, "beta": 84.49, "gamma": 65.04}, "sites": [["C", "2i", 0.0653, 0.2533, 0.274], ["C", "2i", 0.1425, 0.8295, 0.158], ["C", "2i", 0.1756, 0.543, 0.1263], ["C", "2i", 0.186, 0.7007, 0.3181], ["C", "2i", 0.2081, 0.3945, 0.4128], ["C", "2i", 0.2273, 0.7012, 0.0496], ["C", "2i", 0.2582, 0.0801, 0.5074], ["C", "2i", 0.3205, 0.2566, 0.6646], ["C", "2i", 0.3339, 0.0852, 0.6485], ["H", "2i", -0.0112, 0.904, 0.1389], ["H", "2i", 0.0035, 0.1567, 0.3231], ["H", "2i", 0.048, 0.6119, 0.756], ["H", "2i", 0.0359, 0.5691, 0.0851], ["H", "2i", 0.0907, 0.7534, 0.4088], ["H", "2i", 0.1476, 0.2166, 0.1719], ["H", "2i", 0.1728, 0.7611, 0.9306], ["H", "2i", 0.2049, 0.9269, 0.144], ["H", "2i", 0.2795, 0.4135, 0.1065], ["H", "2i", 0.3311, 0.6617, 0.3551], ["H", "2i", 0.3542, 0.627, 0.6175], ["H", "2i", 0.3811, 0.6553, 0.0453], ["H", "2i", 0.3734, 0.3924, 0.7989], ["H", "2i", 0.3996, 0.7202, 0.7269], ["H", "2i", 0.4256, 0.159, 0.8837], ["O", "2i", 0.2494, 0.9464, 0.4829], ["O", "2i", 0.3989, 0.6041, 0.7218], ["O", "2i", 0.4827, 0.9163, 0.8769], ["N", "2i", 0.1686, 0.5401, 0.2941], ["N", "2i", 0.1852, 0.2454, 0.3956], ["N", "2i", 0.2645, 0.4033, 0.546], ["N", "2i", 0.3664, 0.2733, 0.7981], ["N", "2i", 0.4124, 0.9245, 0.7508]], "relaxed_in": "r²SCAN+rVV10", "starting_structure": "a measured one from the Crystallography Open Database"}, "values": {"r²SCAN_gap_without_the_coupling_eV": 1.73, "r²SCAN_gap_with_the_coupling_eV": 1.73, "valence_top_at": "zone-boundary point k = (0, 0.5, 0)", "conduction_bottom_at": "zone-boundary point k = (0, 0.5, 0.5)", "valence_spin_splitting_meV": 0, "valence_spin_splitting_coefficient_α_eV_Å": 0, "conduction_spin_splitting_meV": 0, "conduction_spin_splitting_coefficient_α_eV_Å": 0}, "ground_state": {"method": "r²SCAN+rVV10", "program": "dft", "energy_above_hull_meV_per_atom": 216, "magnetic_order": "none"}, "notes_on_the_results": {"notes": ["Without the coupling, neither edge is a threefold level that lies clear of the other bands, so no split-off energy is given.", "The remaining notes are on the crystal's structure and ground state.", "In our tests on crystals of molecules, so narrow a gap in r²SCAN+rVV10 was typically 25 to 40% narrower than HSE06's, which may itself be too narrow."]}, "run_times": {"this_property": ["r²SCAN single point, 2 runs (64 atoms): 8 s (3×3×3 k-mesh) and 18 s (90 k-points) on 16 vCPUs (AMD EPYC).", "r²SCAN single point with band energies, 3 runs (64 atoms, 3×3×3 k-mesh): from 12 s (bands at 45 k-points) to 27 s (bands at 108 k-points) on 16 vCPUs (AMD EPYC), summing to 55 s.", "r²SCAN+SOC single point with band energies (64 atoms, 3×3×3 k-mesh, with a search for the band edges over many further k-points): 31 s on 16 vCPUs (AMD EPYC).", "Together these used 30 vCPU-minutes."]}}